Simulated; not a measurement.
{"material": "amorphous Al₇₈B₁₀Li₇Si₅ oxide", "nominal_atomic_percent": {"Al": 31.77, "B": 4.07, "Li": 2.85, "O": 59.27, "Si": 2.04}, "how_its_cells_were_made": "The learned potential PET-MAD-S 1.6 cooled 6 melts of about 99 atoms (starting temperature 3300 to 3700 K) at 90 to 100 K/ps, with its pressure corrected to DFT's, to 45% of their starting temperature, and then to 300 K in a few ps. VASP, in r²SCAN+rVV10 without spin, then relaxed each glass's atoms and volume at 0 K. Springs kept the hot anions from pairing. So fast a quench leaves more disorder than a real glass has, and the composition may really crystallise or unmix.", "cells": 6, "density": {"method": "The volume that VASP's r²SCAN+rVV10 gave after the learned potential's quench.", "known_error": "It was 4% from the measured density (root mean square) in 45 oxide glasses and dense films.", "g_per_cm3": 2.92}, "thermal_conductivity": {"method": "Calculated by the harmonic theory of Allen and Feldman, in r²SCAN+rVV10 without spin, by our plane-wave PAW DFT code. That relaxed each cell's atoms again at its volume, to 0.003 eV/Å, and found its force constants by perturbation theory, at 500 eV and Γ. They were interpolated to 4×4×4 wavevectors, with the long-ranged forces of the Born charges. A mode's diffusivity sums its couplings to the others by the heat flux, and we gave that sum's delta function a Gaussian's standard deviation of 1.5 to 1.6 meV, which is four spacings of the lower half of the modes. The modes have Bose–Einstein statistics, and the structure is frozen at every temperature. Anharmonicity, the long free paths of sound waves, any electrons' heat and a film's interfaces are left out.", "known_error": "It usually reads low, and it failed its check on films. For about 55 bulk oxide glasses at room temperature, it gave a median 0.8 of the measured value, and 0.65 to 1.1 for eight in ten. About a quarter of those were measured as diffusivities, which we multiplied by our own heat capacities. For 19 oxide and nitride films the median was 0.8 too, but that range was 0.5 to 1.6, and it predicted the changes between one laboratory's films no better than assuming none. In–Zn and In–Ga–Zn oxides read 0.45 to 0.75, and no oxide of Hf or Zr could be checked. Other temperatures are nearly unchecked, and the cold values can be much lower still, as Si₃N₄'s was at 100 K.", "numerical_tests": "In tests on three to fourteen oxide cells each, other k-points, a higher cutoff or HSE06 moved the value at 300 K by under 2%. Twice the atoms moved Al₂O₃'s by 2%, and SiO₂'s by −1 ± 8%. VASP's force constants, with our own sum, agreed within 3% in two cells.", "cautions": ["Some of these results are doubtful; see the notes after them."], "at_300_k_w_per_m_k": 1.32, "its_standard_error_over_the_cells": 0.02, "by_cell_at_300_k_w_per_m_k": {"1": 1.25, "2": 1.35, "3": 1.31, "4": 1.37, "5": 1.38, "6": 1.29}, "thermal_diffusivity_at_300_k_mm2_per_s": 0.559, "by_temperature_w_per_m_k": {"100 K": 0.524, "150 K": 0.816, "200 K": 1.04, "250 K": 1.2, "300 K": 1.32, "400 K": 1.48, "500 K": 1.57, "600 K": 1.63}, "notes_on_the_results": {"cautions": ["In cell 3, the Bragg reflections are near or over our limit for a glass, so there may be some crystalline order."]}}, "minimum_thermal_conductivity": {"method": "Cahill and Pohl's formula, for comparison, with the speeds of sound from Voigt's averages of VASP's r²SCAN+rVV10 elastic constants. For those a learned potential proposed how the ions follow a strain.", "known_error": "For about 75 oxides and nitrides, the value at 300 K was a median 1.0 times the measured one, and 0.7 to 1.6 for eight in ten. Such cells' Young's moduli average about a fifth under the measured ones, so the speeds are probably a tenth low.", "longitudinal_and_transverse_speeds_km_per_s": [7.47, 4.22], "at_300_k_w_per_m_k": 1.4, "at_high_temperature_w_per_m_k": 1.8}, "thermodynamics": {"method": "Our harmonic sums over the same r²SCAN+rVV10 modes of our DFT code, at constant volume.", "known_error": "They weren't checked against measurements. They leave out anharmonicity, expansion, the glass transition and the configurational entropy.", "heat_capacity_j_per_g_k": {"100 K": 0.24, "150 K": 0.417, "200 K": 0.575, "250 K": 0.707, "300 K": 0.812, "400 K": 0.962, "500 K": 1.06, "600 K": 1.12}, "vibrational_entropy_at_300_k_j_per_k_and_mole_of_atoms": 13.1, "zero_point_energy_mev_per_atom": 95.3}, "vibrations": {"method": "Our sums over the same harmonic r²SCAN+rVV10 modes and Allen–Feldman diffusivities of our DFT code, with the cells pooled. A participation ratio is 1 where all atoms share a mode's energy equally.", "known_error": "They weren't checked against measurements. In four cells of various glasses, VASP's wavenumbers agreed within about 5 cm⁻¹ (root mean square). So small a cell describes the lowest band poorly, and overstates a localised mode's participation ratio.", "columns": ["per cent of the modes", "their mean diffusivity in mm²/s", "per cent of the conductivity at 300 K", "their mean participation ratio at Γ", "per cent of the infrared intensity at Γ, by the Born charges of every cell"], "by_wavenumber_per_cm": {"0 to 100": [2.6, 1.256, 9.4, 0.35, 0.5], "100 to 200": [10.8, 0.745, 21.9, 0.47, 1.7], "200 to 300": [14.1, 0.643, 22.9, 0.48, 4.2], "300 to 400": [13.9, 0.573, 18.1, 0.49, 7.7], "400 to 500": [11.5, 0.504, 11.4, 0.45, 9.9], "500 to 600": [10.8, 0.399, 7.1, 0.4, 11.6], "600 to 700": [10.6, 0.314, 4.5, 0.36, 17.3], "700 to 800": [8.9, 0.251, 2.4, 0.28, 15.2], "800 to 900": [7.3, 0.248, 1.5, 0.23, 12.9], "900 to 1000": [4.7, 0.201, 0.6, 0.12, 5.7], "1000 to 1100": [2.1, 0.099, 0.1, 0.06, 3.3], "1100 to 1200": [0.6, 0.054, 0.0, 0.03, 1.6], "1200 to 1300": [0.9, 0.089, 0.0, 0.03, 3.4], "1300 to 1400": [0.3, 0.051, 0.0, 0.02, 0.9], "1400 to 1500": [0.8, 0.053, 0.0, 0.02, 4.0], "1500 to 1600": [0.1, 0.028, 0.0, 0.02, 0.2]}}, "dielectric_response": {"method": "Perturbation theory in r²SCAN+rVV10 by our DFT code, on a shifted 2×2×2 mesh, with the ions' part from the harmonic modes at Γ. One soft mode can dominate that part in a cell, so these are medians over every cell.", "known_error": "These weren't themselves checked against measurements. In 356 oxide cells both constants were a median 2% above those of a method in VASP, whose static constant erred by about 25% against measured oxides. That one was 1.6 to 1.8 times too high for five of nine films with much La or Zr, and only 0.4 to 0.6 of the four highest measured constants, those of Nb₂O₅, SrTa₂O₆, LaLuO₃ and a bismuth borate.", "electronic_dielectric_constant": 2.67, "static_dielectric_constant": 7.82, "mean_born_charges_e": {"Al": 2.73, "B": 2.16, "Li": 1.07, "O": -1.77, "Si": 3.16}}, "run_times": ["r²SCAN+rVV10 relaxation, perturbation theory with a field and Allen–Feldman sums in our DFT code, 6 runs (98 to 103 atoms): 309 to 364 s each on 16 vCPUs (AMD EPYC)."]}